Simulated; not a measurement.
{"formula": "Rb2BiSbO4", "space_group": "C2", "property": "effective masses", "method": {"name": "r²SCAN without spin–orbit coupling or phonons, as the bare bands' conductivity masses, averaged over each edge's carriers at 300 K", "program": "The DFT code and BoltzTraP2 26.3.1", "known_error": "In our tests against HSE06 with spin–orbit coupling, r²SCAN's mean masses were 8% off for the electrons of 12 semiconductors and 13% off for the holes of nine, which were mostly too light."}, "notes": ["A carrier's mass is the harmonic mean over directions.", "The distance to the next band is the least at one k-point, among the states within 0.1 eV of the edge.", "Spin–orbit coupling on its heavy atoms can change the masses markedly.", "Coordinates of k are in the reciprocal axes of the conventional cell."], "values": {"electron_mass_mₑ": 0.85, "electron_masses_by_direction_mₑ": {"along b": 0.63, "at 9° from a": 0.72, "at 9° from the normal to the ab plane": 1.9}, "electron_density_of_states_mass_mₑ": 1.0, "effective_density_of_conduction_states_at_300_K_per_cm3": 2.6e+19, "conduction_bottom_at": "zone-boundary point k = (0, 1, 0)", "distance_to_the_next_conduction_band_eV": 1.19, "hole_mass_mₑ": 2.4, "hole_masses_by_direction_mₑ": {"at 13° from c": 1.0, "along b": 5.3, "at 13° from the normal to the bc plane": 9.3}, "hole_density_of_states_mass_mₑ": 3.6, "effective_density_of_valence_states_at_300_K_per_cm3": 1.7e+20, "valence_top_at": "zone-boundary point k = (0, 1, 0)", "distance_to_the_next_valence_band_eV": 0.93}, "structure": {"cell": {"a": 8.075, "b": 8.71, "c": 5.793, "beta": 123.8}, "sites": [["Rb", "2a", 0, 0, 0], ["Rb", "2b", 0, 0.2743, 0.5], ["Bi", "2a", 0, 0.5456, 0], ["Sb", "2b", 0, 0.734, 0.5], ["O", "4c", 0.1779, 0.5929, 0.4718], ["O", "4c", 0.1781, 0.6985, 0.9531]], "relaxed_in": "r²SCAN", "starting_structure": "a calculated one from the Open Quantum Materials Database"}, "ground_state": {"method": "r²SCAN", "program": "dft", "energy_above_hull_meV_per_atom": 7, "magnetic_order": "none"}, "notes_on_the_results": {"notes": ["The remaining notes are on the crystal's structure and ground state.", "Without spin–orbit coupling, a wide gap in r²SCAN of an oxide of Bi is typically within about 10% of the measured edge of absorption."]}, "run_times": {"this_property": ["r²SCAN single point with band energies (8 atoms, 60 k-points, bands at 100 k-points): 33 s on 4 vCPUs (Intel Xeon).", "r²SCAN single point with band energies, 4 runs (8 atoms, 60 k-points): from 14 s (bands at 320 k-points) to 24 s (bands at 257 k-points) on 16 vCPUs (Intel Xeon), summing to 81 s.", "BoltzTraP2, band interpolation and Boltzmann transport (8 atoms, 2 bands, 604 irreducible k-points): 8 s on 4 vCPUs (AMD EPYC).", "Together these used 24 vCPU-minutes."]}}